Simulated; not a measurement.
{"formula": "C4H6CuO6", "space_group": "P2_1/c", "property": "refractive index and optical absorption", "method": {"name": "r²SCAN+rVV10 by independent particles, moved to HSE06's gap, without excitons, local fields, phonons or spin–orbit coupling", "program": "dft", "known_error": "We have no test on magnets, and in our tests on 54 other crystals with direct gaps over 1.2 eV, it missed the refractive index measured below the gap by 3% on average."}, "notes": ["The onsets share the error of HSE06's gap. In our tests on nine magnetic oxides of copper, HSE06's gap was always wider than the measured one, by 1.4 eV on average.", "Coordinates of k are in the reciprocal axes of the conventional cell.", "The remaining notes are on the crystal's structure and ground state.", "r²SCAN binds monovalent Cu in oxides too weakly against divalent Cu and the metal, by about 0.1 eV for each Cu atom in our test against measurement. So it makes Cu₂O unstable against CuO and Cu, though the real one is stable.", "Without a U, the gap in r²SCAN+rVV10 of a compound with moments on an open d shell can be several times too narrow.", "r²SCAN+rVV10 can choose the wrong magnetic order, or give one to a crystal that really has none."], "caution": "Some of these results are doubtful; see the notes after them.", "structure": {"cell": {"a": 5.1, "b": 6.603, "c": 9.568, "beta": 112.81}, "sites": [["Cu", "2a", 0, 0, 0], ["H", "4e", 0.199, -0.0087, 0.4196], ["H", "4e", 0.3284, 0.195, 0.3418], ["H", "4e", 0.459, 0.1964, 0.0821], ["C", "4e", 0.1172, 0.7059, 0.2085], ["C", "4e", 0.184, 0.1543, 0.3971], ["O", "4e", 0.2265, 0.6181, 0.3338], ["O", "4e", 0.2483, 0.66, 0.6651], ["O", "4e", 0.2512, 0.2366, 0.0357]], "relaxed_in": "r²SCAN+rVV10", "starting_structure": "a measured one from the Crystallography Open Database"}, "values": {"refractive_index_at_long_wavelengths": 1.62, "electronic_permittivity": 2.61, "refractive_index_at_589_nm": 1.63, "refractive_index_at_589_nm_by_polarisation": {"at 5° from a": 1.58, "along b": 1.64, "nearly perpendicular to the ab plane": 1.68}, "birefringence_at_long_wavelengths": 0.09, "birefringence_at_589_nm": 0.101, "abbe_number": 45, "onset_of_direct_absorption_at_1_per_μm_eV": 4.46, "onset_above_band_gap_eV": 0.2, "onset_of_direct_absorption_at_10_per_μm_eV": 4.51, "direct_absorption_at_589_nm_per_μm": 0, "efficiency_of_an_ideal_solar_cell_0.5_μm_thick_by_direct_absorption_percent": 0.0}, "ground_state": {"method": "r²SCAN+rVV10", "program": "dft", "energy_above_hull_meV_per_atom": 152, "magnetic_order": "ferromagnetic", "kind_of_order_is_decided_in_this_method": false}, "notes_on_the_results": {"notes": ["Every transition is moved up by 2.73 eV, which makes the least direct gap 4.46 eV, as in HSE06. The band gap in HSE06 is 4.25 eV, and without a phonon or the flip of a spin nothing is absorbed between the two.", "The transition across r²SCAN+rVV10's least direct gap, at a point near k = (0, 0.32, 0), is weak: its Kane energy 2|p|²/m is 0.08 eV, as a mean over polarisations. No transition at that point up to 3.0 eV higher has a mean Kane energy of 1 eV. But absorption is strong just above that gap, so the transition across the least direct gap doesn't describe the edge.", "Some polarisation reaches 1 per μm at 4.46 eV, and at 4.57 eV all of them do, a spread of 0.11 eV. The first polarisation lies along c and the last nearly perpendicular to the bc plane, 85° apart.", "Up to 11 eV, the mean ε₂, smoothed, has 5 peaks, of which the lowest in energy and the most prominent are 1.5 at 4.6 eV, 1.1 at 6.5 eV, 1.6 at 8.8 eV and 1.7 at 9.8 eV.", "The shift exceeds the gap that it corrects, so the strength of the absorption near the edge is uncertain. Where that absorption is strong, the index is uncertain too, even at long wavelengths. In a magnet one shift for all transitions is crude, and those within an ion's own shell, which colour many such crystals, are missing. Local fields would lower the index and the absorption most for light polarised perpendicular to its layers. In our tests on four layered semiconductors, that index less the one within the layers was 0.2 to 0.6 too high, so a large birefringence may be half the real one, and a small one many times too small or of the wrong sign.", "The remaining notes are on the crystal's structure and ground state.", "Its volume ends 10% smaller and its cell's b ends 10% shorter than in the measured structure from which it began. The calculation leaves out thermal and zero-point expansion.", "The magnetic order is undecided, since the lowest states are too close to rank with confidence.", "The gap depends on the order: in r²SCAN+rVV10 and on the same k-points, another state, with opposed spins and no net moment, has a gap that is 0.06 eV wider."]}, "run_times": {"this_property": ["HSE06 single point with band energies (34 atoms, 30 k-points, bands at 7 k-points, spin-polarised): 78 s on 16 vCPUs (AMD EPYC).", "r²SCAN+rVV10 single point with independent-particle optics, 2 runs (34 atoms, 160 k-points, spin-polarised): 62 s (1 k-point for the optics, 44 empty bands) and 15 min (77 empty bands) on 16 vCPUs (AMD EPYC).", "Together these used 4.6 vCPU-hours."]}}